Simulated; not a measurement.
{"formula": "CaYb(CN2)I2", "space_group": "Cm", "property": "refractive index and optical absorption", "method": {"name": "r²SCAN+rVV10 by independent particles, moved to HSE06's gap, without excitons, local fields, phonons or spin–orbit coupling", "program": "dft", "known_error": "We have no test on compounds of ytterbium, and in our tests on 54 other crystals with direct gaps over 1.2 eV, it missed the refractive index measured below the gap by 3% on average."}, "notes": ["The onsets share the error of HSE06's gap. In our tests on two compounds of divalent ytterbium, HSE06's gap without spin–orbit coupling was 0.3 and 0.85 eV narrower than the measured one.", "HSE06 puts ytterbium's filled 4f levels too high, so a gap that starts from them is too narrow, and far too narrow with the coupling.", "The remaining notes are on the crystal's structure and ground state.", "r²SCAN binds trivalent Yb too weakly, by about 0.6 eV for each Yb atom beyond its usual error, and divalent YbCl₂ by 0.4, in our tests against measurement.", "r²SCAN puts ytterbium's filled 4f states too high, so the real gap may be much wider than r²SCAN's.", "With spin–orbit coupling a gap in r²SCAN+rVV10 is usually too narrow, so it needn't be nearer the real one than the gap without."], "caution": "Some of these results are doubtful; see the notes after them.", "values": {"refractive_index_at_long_wavelengths": 1.93, "electronic_permittivity": 3.73, "refractive_index_at_589_nm": 2.0, "refractive_index_at_589_nm_by_polarisation": {"at 19° from c": 1.9, "along b": 1.95, "at 13° from a": 2.15}, "birefringence_at_long_wavelengths": 0.223, "birefringence_at_589_nm": 0.248, "abbe_number": 15, "onset_of_direct_absorption_at_1_per_μm_eV": 3.13, "onset_above_band_gap_eV": 0.06, "onset_of_direct_absorption_at_10_per_μm_eV": 3.37, "direct_absorption_at_589_nm_per_μm": 0, "efficiency_of_an_ideal_solar_cell_0.5_μm_thick_by_direct_absorption_percent": 3.3}, "structure": {"cell": {"a": 9.236, "b": 4.073, "c": 9.376, "beta": 95.95}, "sites": [["Ca", "2a", 0, 0, 0], ["Yb", "2a", 0.3795, 0, 0.675], ["C", "2a", 0.6893, 0, 0.8358], ["N", "2a", 0.5664, 0, 0.8751], ["N", "2a", 0.8125, 0, 0.7968], ["I", "2a", 0.063, 0, 0.5126], ["I", "2a", 0.3168, 0, 0.1638]], "relaxed_in": "r²SCAN+rVV10", "starting_structure": "a calculated one from the Open Quantum Materials Database"}, "ground_state": {"method": "r²SCAN+rVV10", "program": "dft", "energy_above_hull_meV_per_atom": 23, "magnetic_order": "none"}, "notes_on_the_results": {"notes": ["The shift to HSE06's gap, of 2.03 eV, is probably set by d or f levels. It would then be false for the other transitions, and this spectrum far from the real one.", "Every transition is moved up by 2.03 eV, which makes the least direct gap 3.08 eV, as in HSE06. That is also its band gap, to within 0.02 eV.", "The transition across r²SCAN+rVV10's least direct gap, at Γ, is weak: its Kane energy 2|p|²/m is 0.06 eV, as a mean over polarisations. That is summed over the 5 transitions within about 0.03 eV of the lowest. No transition at that point up to 3.0 eV higher has a mean Kane energy of 1 eV.", "Some polarisation reaches 1 per μm at 3.09 eV, and at 3.24 eV all of them do, a spread of 0.15 eV. The first polarisation lies perpendicular to the bc plane and the last perpendicular to the ab plane, 87° apart.", "Up to 10 eV, the mean ε₂, smoothed by 0.1 eV, has peaks of 2.3 at 3.5 eV and 6.8 at 8.5 eV.", "Sunlight (AM1.5G) offers 1.5 mA/cm² above the band gap of 3.07 eV, of which a film 500 nm thick on a mirror, with no reflection at its front, absorbs 1.3. With only the radiative loss of a perfect absorber with that gap, a film's efficiency would be 3.3%. That is as uncertain as the absorption near the edge.", "The shift exceeds the gap that it corrects, so the strength of the absorption near the edge is uncertain. Local fields would lower the index and the absorption most for light polarised perpendicular to its layers. In our tests on four layered semiconductors, that index less the one within the layers was 0.2 to 0.6 too high, so a large birefringence may be half the real one, and a small one many times too small or of the wrong sign. If p, d or f levels of I form a band edge, spin–orbit coupling mixes them, which can brighten a weak or forbidden transition, though not one that parity forbids, and can shrink the spread between polarisations. r²SCAN+rVV10 misplaces the f levels of Yb, so the transitions from or to them are unreliable.", "Spin–orbit coupling, which is left out, narrows the least direct gap by 0.60 eV, and may move the onsets by as much. The Abbe number would be lower, with the edge so near to blue light. A solar cell's efficiency could be far from this one."]}, "run_times": {"this_property": ["HSE06 single point with band energies (7 atoms, 98 k-points, bands at 7 k-points): 3.4 min on 16 vCPUs (Intel Xeon).", "r²SCAN+rVV10 single point with independent-particle optics (7 atoms, 96 k-points, 48-point k-mesh for the optics, 84 bands, k·p interpolation between the k-points): 68 s on 4 vCPUs (Intel Xeon).", "r²SCAN+rVV10 single point with independent-particle optics (7 atoms, 96 k-points, 1 k-point for the optics, 22 empty bands): 54 s on 4 vCPUs (Intel Xeon).", "Together these used 63 vCPU-minutes."]}}